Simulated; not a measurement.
{"step": "CCHCH2CCCHCHC* → CCHCHCCCH2CC* + H*", "face": "Ir(211)", "about": "Part of a network of reactions for the thermal atomic layer deposition of Ir on itself. The slab was cut from the crystal at rev-vdW-DF2's lattice (a = 3.859 Å), and is 8.5 Å thick, with its lowest 50% of atoms held. It has (111) terraces three atoms wide, between (100) steps. In rev-vdW-DF2's tests of this slab with Cl, CO and an adatom, a finer k-mesh than the energies' moved an energy of adsorption by up to 0.008 eV (0.4%), a wider cell (where the site was the same) by 0.009 eV (0.5%), and more held layers by 0.02 eV (1.2%), where the percentages are of those energies' mean size.", "method": "Plane-wave PAW DFT in our DFT code. rev-vdW-DF2 made the structures and vibrations, from starts that learned potentials proposed, and r²SCAN+rVV10, optB88-vdW and RPBE are single points on those structures. optB88-vdW is close kin to rev-vdW-DF2, so their agreement shows little, and RPBE has no dispersion, so it binds large fragments too weakly. A star marks what is adsorbed. Each fragment is alone in its cell on a clean face, where a film that grows is crowded and rough. Energies are electronic, with no zero-point energy unless they say so. The slab is Ir72, with its lowest 36 atoms held, in a cell of 1.09 nm² by 25 Å, with a dipole correction. Its k-mesh is 2×2 shifted for structures and 3×3 shifted for energies, which are extrapolated from a Gaussian smearing of 0.2 eV. Each energy had a search for lower electronic states. rev-vdW-DF2's also tested for a magnet, and the other methods have spin only where it found one. Wavenumbers are with the slab held still, so by the reduced mass the stretch of a bond to one of its atoms is too low, by up to about half where that atom is much the lighter. Reactants and products are each at their lowest found, and apart, from runs that aren't among those timed here. Atoms count as bonded within 1.22 times the sum of their covalent radii plus 0.1 Å, and hollows of different stacking aren't told apart.", "search": "The learned potential PET-MAD began 18 scans and 40 guesses with the bonds half made, and refined the lowest, which it also tried at 24 other places. Another learned potential climbed from 32 copies of the lowest tops. DFT tried 2 of the lowest paths, and a lower one may exist. Moves between sites and conformers are taken to be faster than the step. One calculator jumped between all these structures, which is the likely cause of any warning on its trajectory's energy.", "known_errors": ["Against 15 barriers of small molecules on Ru, Rh, Ir and NiAl, derived from measurements (three are those of functionals that match molecular beams, one of them RPBE), the mean absolute error was 0.41 eV (46% of the mean size) in rev-vdW-DF2, 0.50 (55%) in r²SCAN+rVV10, 0.35 (39%) in optB88-vdW and 0.16 (18%) in RPBE. On average rev-vdW-DF2 put the 7 from the gas 0.56 eV (77%) too low, the 5 splittings on the surface 0.29 eV (31%) too low and the 3 recombinations 0.28 eV (22%) too high. In rev-vdW-DF2, 29 differences between them of over 0.2 eV (0.87 on average) were 58% off, and 86% had the right sign. So rev-vdW-DF2 missed our pass mark (0.2 eV and 25%, with differences under 50% off and 85% right in sign). RPBE met it. Trends between faces are barely tested. No measured case had a halogen, a precursor or a large ligand, or was on Mo or a silicide.", "A random 162 steps were searched again on PET-MAD alone, about three times as hard and from another seed. In rev-vdW-DF2 its top was over 0.1 eV lower (about 14% of a typical barrier) in 24, and that much higher in 11. Only 10 of the lower ones were converged saddles that lead to the products, and those were at most 0.5 eV lower.", "As a test of the program alone, VASP made r²SCAN+rVV10 single points on the same structures for 1099 steps of smaller fragments without spin. Its barriers differed from our DFT code's by a mean 0.004 eV (0.6% of their mean size), and by at most 0.03."], "outcome": "The top is a saddle that was converged on DFT's forces, with a negative curvature along its mode. DFT relaxations from its two sides gave the structures before and after it. Those could stop at 0.05 eV/Å, so either may be a shelf and no true minimum.", "top_above_the_reactants_eV": {"rev-vdW-DF2": 1.03, "r²SCAN+rVV10": 1.16, "optB88-vdW": 0.84, "RPBE": 0.39, "range": "0.77 eV, 90% of their mean size (0.32 eV without RPBE)"}, "reaction_energy_eV": {"rev-vdW-DF2": 0.15, "r²SCAN+rVV10": 0.2, "optB88-vdW": -0.04, "RPBE": -0.49, "range": "0.69 eV, 314% of their mean size (0.24 eV without RPBE)", "signs": "differ"}, "rates": {"about": "By transition-state theory, at kT/h over the highest in free energy of the top and the two sides, with no tunnelling, diffusion or count of equivalent paths. Where two fragments meet, a constant is per site, and is to be multiplied by both coverages. The adsorbate's atoms vibrate harmonically on a rigid slab, with imaginary modes and those under 50 cm⁻¹ raised to that, which understates the entropy of what is loosely bound.", "°C": [200, 300, 400], "forward": {"rev-vdW-DF2_zero_point_change_to_the_top_eV": -0.15, "rev-vdW-DF2_prefactor_over_the_top_at_300_°C_per_s": "9.6e+13", "log10_rate_constant_per_s": {"rev-vdW-DF2": [4.5, 6.2, 7.5], "r²SCAN+rVV10": [3.1, 5.1, 6.5], "optB88-vdW": [6.5, 7.9, 8.9], "RPBE": [11.4, 11.9, 12.3], "range": [8.3, 6.8, 5.8], "range_without_RPBE": [3.4, 2.8, 2.4]}}, "backward": {"rev-vdW-DF2_zero_point_change_to_the_top_eV": -0.01, "rev-vdW-DF2_prefactor_over_the_top_at_300_°C_per_s": "7.5e+12", "log10_rate_constant_per_s": {"rev-vdW-DF2": [3.5, 5.1, 6.3], "r²SCAN+rVV10": [2.7, 4.5, 5.8], "optB88-vdW": [3.5, 5.2, 6.4], "RPBE": [3.6, 5.2, 6.4], "range": [0.9, 0.7, 0.6], "range_without_RPBE": [0.8, 0.7, 0.6]}}}, "in_rev-vdW-DF2": {"apart": {"CCHCH2CCCHCHC*": "C to 3 Ir (×2); C to 1 Ir (×3); C to 2 Ir (×2)", "CCHCHCCCH2CC*": "C to 3 Ir; C to 2 Ir (×2); C to 1 Ir (×2)", "H*": "H to 2 Ir"}, "along_the_path": {"before": {"eV_against_the_top_on_the_structures_mesh": -0.73, "parting_C11–H12_Å": 1.1, "bonded": "C to 2 Ir; C to 1 Ir (×3); C to 3 Ir"}, "top": {"eV_against_the_top_on_the_structures_mesh": 0.0, "parting_C11–H12_Å": 1.46, "bonded": "C to 2 Ir (×2); C to 1 Ir (×2); H to 1 Ir; C to 3 Ir"}, "after": {"eV_against_the_top_on_the_structures_mesh": -0.83, "parting_C11–H12_Å": 2.92, "bonded": "C to 2 Ir (×2); C to 1 Ir (×2); H to 2 Ir; C to 3 Ir"}}, "at_the_top": {"bonds_to_the_slab_Å": {"C1–Ir(s)": [1.88, 2.05], "C6–Ir(s)": [2.06], "C7–Ir(s)": [1.97], "C11–Ir(s)": [2.19, 2.21], "H12–Ir(s)": [1.69], "C13–Ir(s)": [2.03, 2.04, 2.07]}, "own_bonds_Å": {"C1–C2": 1.4, "C2–C4": 1.38, "C4–C6": 1.42, "C6–C7": 1.36, "C7–C8": 1.5, "C8–C11": 1.55, "C11–C13": 1.46}, "bader_charge_e": -0.85, "bader_charges_e": {"C1": -0.32, "C2": 0.01, "C4": 0.01, "C6": -0.12, "C7": -0.15, "C8": 0.07, "C11": -0.18, "C13": -0.36}, "work_function_eV": {"clean": 5.53, "with_it": 4.61}, "d_band_centre_of_the_bonded_atoms_when_clean_eV": -2.05, "largest_move_of_a_slab_atom_Å": 0.26, "wavenumbers_cm-1": "773i 56 141 175 236 288 384 395 400 418 422 428 461 517 536 608 672 716 751 812 859 881 905 948 1065 1081 1114 1191 1197 1209 1360 1384 1408 1539 1823 2919 2974 3063 3098", "structure_Å": "C1 0.00 0.00 1.46; C2 0.12 0.47 2.77; H3 0.93 0.15 3.44; C4 -0.87 1.37 3.11; H5 -0.97 1.84 4.09; C6 -1.78 1.64 2.05; C7 -2.78 2.55 1.87; C8 -3.20 3.90 2.35; H9 -3.96 3.84 3.15; H10 -2.37 4.54 2.70; C11 -3.81 4.38 1.02; H12 -5.08 4.98 1.41; C13 -3.10 5.25 0.09; Ir(s) 0.58 -1.10 0.05; Ir(s) -1.48 0.71 0.24; Ir(s) -3.61 2.39 0.09; Ir(s) -5.80 4.17 0.11; Ir(s) -2.15 4.13 -1.37; Ir(s) -4.34 5.93 -1.37; Ir(s) -1.84 6.70 -0.57"}}, "run_times": ["a search for a fragment's poses with the learned potential PET-MAD (85 atoms): 1,038 s on 16 vCPUs (Intel Xeon).", "a search for a step's saddles with the learned potential PET-MAD (85 atoms): 678 s on 16 vCPUs (AMD EPYC).", "rev-vdW-DF2 search for a saddle and its ends in our DFT code, with the learned potential PET-MAD choosing the steps, 2 runs (85 atoms): 568 to 662 s each on 16 vCPUs (AMD EPYC, Intel Xeon).", "rev-vdW-DF2 relaxation of a slab in our DFT code (72 atoms): 37 s on 16 vCPUs (AMD EPYC).", "rev-vdW-DF2 single point on a slab in our DFT code, with a search for lower electronic states, 3 runs (72 to 85 atoms): 23 to 1,125 s each on 16 vCPUs (AMD EPYC, Intel Xeon).", "r²SCAN+rVV10 single point on a slab in our DFT code, with a search for lower electronic states, 2 runs (72 to 85 atoms): 120 to 282 s each on 16 vCPUs (AMD EPYC).", "optB88-vdW single point on a slab in our DFT code, with a search for lower electronic states, 2 runs (72 to 85 atoms): 48 to 218 s each on 16 vCPUs (AMD EPYC, Intel Xeon).", "RPBE single point on a slab in our DFT code, with a search for lower electronic states, 2 runs (72 to 85 atoms): 37 to 45 s each on 16 vCPUs (AMD EPYC).", "searches for saddles and their ends with a learned potential, and not DFT (85 atoms): 21 s on one shared H100.", "rev-vdW-DF2 force constants of an adsorbate by finite differences in our DFT code, 3 runs (85 atoms): 354 to 2,988 s each on 16 vCPUs (AMD EPYC, Intel Xeon)."]}